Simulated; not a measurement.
{"material": "amorphous Lu₀.₇Hf₀.₃O₁.₆₅ on 4H-SiC", "family": "amorphous insulators on GaN and silicon carbide", "design": {"channel": "4H-SiC", "host": "Lu", "guest": "Hf", "share": 0.3, "nitrogen": 0}, "what": "one cell of amorphous Lu₀.₇Hf₀.₃O₁.₆₅", "formula": "Hf11Lu26O61", "method": "Quenched from the melt with the learned potential PET-MAD, which also gave the vibrations, and relaxed with its cell in r²SCAN (our DFT code). The gap with vibrations is from one snapshot, so its difference from the gap at rest is noisy. A gap is at Γ. It passes over one filled level for every 20 anions, and up to as many empty ones that are spread over fewer than ten atoms. The optical permittivity is from r²SCAN in VASP.", "check_against_measurements": {"summary": "Barriers for holes were compared with 18 photoemission values from three groups, mostly of simple oxides on GaN. A change of insulator within one group's values was 0.63 eV off, against 1.03 eV for predicting no change, but among the metal oxides alone it was hardly better than predicting no change. Barriers for electrons failed the same check (1.6 eV off, no better than no change), and oxynitrides, the interface's own dipole and the other properties are unchecked.", "properties": {"barrier for holes": {"bar": "missed, with an error in a change of 0.63 eV, where 0.5 was allowed and predicting no change gives 1.03", "least_change_taken_as_resolved": "0.65 eV"}}, "failed": {"barrier for electrons": "an error in a change of 1.63 eV, against a bar of 0.50 and 1.60 for predicting no change"}}, "known_limit": "Against 12 measured cases on GaN and SiC, ten of this method's conduction edges were within about 0.8 eV, as often high as low. MgO's was about 3 eV too low, and that of an oxide of Al and Ti 1.5 eV too high. So a change in the barrier for electrons between insulators was no better than predicting none.", "caveats": ["By our own rule, a cell is partly crystallised if its cations' strongest Bragg peak is over half a perfect crystal's. Glassy ones have 0.15 to 0.4 of it, and some lie between.", "The hybrid's gaps of these glasses can miss those of real films by about 2 eV either way. Silica's is 9.9 eV against a measured 8.9 (Afanas'ev and Stesmans, 2000), and MgO's barriers on GaN are 2.3 eV for holes and 0.1 for electrons, against a measured 1.2 and 2.8 (Supardan and colleagues, 2019)."], "quench_ps": 14.7, "partly_crystallised": true, "density_g_cm3": 9.468, "optical_permittivity_zz": 3.847, "gap_ev": {"r2scan": 4.081, "hse06": 5.264, "dielectric_dependent_pbe0": 6.093, "dielectric_dependent_pbe0_with_vibrations": 5.912}, "cations": {"Hf": {"anions_around": 6.091, "median_bond_angstrom": 2.104}, "Lu": {"anions_around": 6.462, "median_bond_angstrom": 2.241}}, "largest_force_left_ev_angstrom": 0.01, "structure_from_learned_potential": {"lattice_angstrom": [[10.962, 0.0, 0.0], [0.0, 10.962, 0.0], [0.0, 0.0, 10.962]], "sites_fractional": [["Hf", 0.6539, 0.362, 0.9653], ["O", 0.0924, 0.1649, 0.2866], ["O", 0.3703, 0.2299, 0.6755], ["Lu", 0.1963, 0.647, 0.7968], ["Hf", 0.166, 0.8245, 0.4675], ["Lu", 0.6233, 0.7116, 0.4252], ["Lu", 0.0445, 0.5906, 0.2922], ["Lu", 0.7499, 0.5938, 0.1578], ["O", 0.8843, 0.4854, 0.2583], ["O", 0.9863, 0.7682, 0.3993], ["O", 0.9019, 0.0656, 0.6323], ["Lu", 0.8682, 0.0349, 0.0046], ["O", 0.9096, 0.8715, 0.9096], ["O", 0.5116, 0.9916, 0.9768], ["O", 0.5454, 0.4852, 0.856], ["Lu", 0.1524, 0.0282, 0.1749], ["Lu", 0.3625, 0.543, 0.5284], ["O", 0.6211, 0.8696, 0.7677], ["Hf", 0.926, 0.464, 0.8766], ["Lu", 0.5806, 0.8747, 0.1322], ["O", 0.3891, 0.3938, 0.4139], ["O", 0.6603, 0.7397, 0.0072], ["O", 0.5085, 0.662, 0.588], ["O", 0.3965, 0.9852, 0.7557], ["Lu", 0.5113, 0.4055, 0.244], ["Hf", 0.9348, 0.6571, 0.58], ["O", 0.1718, 0.8252, 0.9105], ["O", 0.1447, 0.2363, 0.5234], ["Lu", 0.6953, 0.1349, 0.2748], ["Hf", 0.7606, 0.7811, 0.845], ["Hf", 0.874, 0.8666, 0.2678], ["O", 0.2442, 0.6589, 0.4058], ["Lu", 0.2555, 0.0875, 0.6184], ["O", 0.387, 0.5459, 0.16], ["Hf", 0.4951, 0.2592, 0.5357], ["Hf", 0.473, 0.8335, 0.659], ["O", 0.756, 0.9813, 0.1458], ["Lu", 0.4724, 0.6189, 0.9817], ["O", 0.7782, 0.6058, 0.8338], ["O", 0.131, 0.4157, 0.2455], ["Lu", 0.9709, 0.3234, 0.1683], ["O", 0.0026, 0.9188, 0.1379], ["O", 0.5065, 0.4214, 0.6221], ["O", 0.8595, 0.7945, 0.6808], ["O", 0.6178, 0.283, 0.3906], ["Lu", 0.6573, 0.5198, 0.6989], ["Lu", 0.3218, 0.7148, 0.2267], ["O", 0.4875, 0.7847, 0.2978], ["O", 0.3233, 0.884, 0.5486], ["O", 0.7586, 0.3789, 0.7998], ["O", 0.133, 0.075, 0.7813], ["O", 0.0984, 0.984, 0.527], ["Lu", 0.9682, 0.1357, 0.4549], ["O", 0.2764, 0.2848, 0.9349], ["Lu", 0.3862, 0.3799, 0.7972], ["Lu", 0.4299, 0.957, 0.3848], ["O", 0.9783, 0.5375, 0.7078], ["O", 0.7652, 0.5872, 0.5372], ["O", 0.618, 0.2572, 0.1263], ["O", 0.3805, 0.7447, 0.8044], ["O", 0.5662, 0.8902, 0.5086], ["O", 0.4017, 0.792, 0.0577], ["O", 0.3493, 0.2887, 0.1811], ["O", 0.7582, 0.1173, 0.8734], ["O", 0.5166, 0.0416, 0.2311], ["Lu", 0.5735, 0.0773, 0.8061], ["O", 0.9162, 0.7012, 0.153], ["Hf", 0.1152, 0.2156, 0.9001], ["Hf", 0.0409, 0.7577, 0.0282], ["O", 0.8398, 0.0079, 0.3715], ["Lu", 0.0632, 0.3906, 0.6063], ["O", 0.0175, 0.5259, 0.4739], ["Lu", 0.4429, 0.1581, 0.0677], ["O", 0.7231, 0.7691, 0.2687], ["O", 0.8875, 0.3073, 0.5442], ["O", 0.1033, 0.7527, 0.6328], ["Lu", 0.8108, 0.2128, 0.7019], ["O", 0.8257, 0.4156, 0.0298], ["O", 0.2449, 0.4907, 0.671], ["Lu", 0.0061, 0.9317, 0.7068], ["O", 0.5984, 0.4939, 0.0794], ["O", 0.0623, 0.3863, 0.9939], ["O", 0.6402, 0.5356, 0.3227], ["O", 0.2754, 0.0434, 0.0294], ["O", 0.1545, 0.6675, 0.139], ["O", 0.3048, 0.5326, 0.917], ["O", 0.0292, 0.6184, 0.9157], ["Hf", 0.3434, 0.9051, 0.9206], ["O", 0.8519, 0.2465, 0.3003], ["O", 0.9991, 0.3054, 0.784], ["Lu", 0.2418, 0.4349, 0.0766], ["O", 0.5201, 0.2448, 0.9008], ["O", 0.6254, 0.1765, 0.6377], ["Lu", 0.2405, 0.277, 0.3514], ["O", 0.3741, 0.1367, 0.4495], ["O", 0.0188, 0.1508, 0.042], ["Lu", 0.7859, 0.4084, 0.4062], ["O", 0.2412, 0.9008, 0.3039]]}, "structure_after_r2scan": {"lattice_angstrom": [[10.915, 0.267, -0.236], [0.267, 10.998, 0.31], [-0.236, 0.31, 10.961]], "sites_fractional": [["Hf", 0.6565, 0.3668, 0.9668], ["O", 0.0941, 0.1691, 0.2862], ["O", 0.3894, 0.2175, 0.6821], ["Lu", 0.1803, 0.6373, 0.7955], ["Hf", 0.1669, 0.8262, 0.4653], ["Lu", 0.6217, 0.7099, 0.4272], ["Lu", 0.0424, 0.5896, 0.2942], ["Lu", 0.7423, 0.6071, 0.1619], ["O", 0.8824, 0.4857, 0.2578], ["O", 0.9876, 0.768, 0.4019], ["O", 0.9152, 0.0671, 0.6432], ["Lu", 0.863, 0.035, 0.0046], ["O", 0.9038, 0.8747, 0.9121], ["O", 0.4904, 0.0005, 0.9699], ["O", 0.5432, 0.4927, 0.8522], ["Lu", 0.1421, 0.0313, 0.175], ["Lu", 0.3622, 0.5401, 0.5289], ["O", 0.622, 0.8722, 0.7654], ["Hf", 0.9291, 0.4561, 0.878], ["Lu", 0.571, 0.8817, 0.1254], ["O", 0.3864, 0.3956, 0.4132], ["O", 0.6607, 0.7462, 0.0082], ["O", 0.5075, 0.6572, 0.593], ["O", 0.3953, 0.9797, 0.7464], ["Lu", 0.513, 0.4072, 0.2413], ["Hf", 0.938, 0.6608, 0.5786], ["O", 0.156, 0.8225, 0.8945], ["O", 0.1477, 0.2382, 0.5229], ["Lu", 0.6946, 0.1349, 0.2752], ["Hf", 0.7634, 0.7793, 0.8451], ["Hf", 0.8714, 0.8681, 0.2668], ["O", 0.2445, 0.6615, 0.4043], ["Lu", 0.2619, 0.0849, 0.6153], ["O", 0.3879, 0.5521, 0.1555], ["Hf", 0.4991, 0.2586, 0.5336], ["Hf", 0.4732, 0.8279, 0.6617], ["O", 0.7492, 0.9847, 0.144], ["Lu", 0.4645, 0.6262, 0.9743], ["O", 0.7777, 0.603, 0.8348], ["O", 0.1297, 0.4196, 0.246], ["Lu", 0.9716, 0.3221, 0.1718], ["O", 0.0023, 0.9142, 0.1412], ["O", 0.5138, 0.4143, 0.6221], ["O", 0.8717, 0.7911, 0.6883], ["O", 0.6183, 0.2812, 0.389], ["Lu", 0.6549, 0.5239, 0.6969], ["Lu", 0.3218, 0.7175, 0.2246], ["O", 0.4857, 0.791, 0.2912], ["O", 0.3251, 0.8824, 0.5441], ["O", 0.763, 0.3777, 0.799], ["O", 0.1578, 0.0634, 0.7904], ["O", 0.1023, 0.9841, 0.5293], ["Lu", 0.969, 0.1358, 0.4601], ["O", 0.2853, 0.2821, 0.9349], ["Lu", 0.3905, 0.3784, 0.7958], ["Lu", 0.428, 0.9578, 0.3806], ["O", 0.9968, 0.5398, 0.7158], ["O", 0.7683, 0.5948, 0.5416], ["O", 0.6132, 0.2606, 0.1263], ["O", 0.3783, 0.7478, 0.808], ["O", 0.5659, 0.8823, 0.5086], ["O", 0.3888, 0.8004, 0.0518], ["O", 0.3504, 0.2944, 0.1825], ["O", 0.7469, 0.1153, 0.8699], ["O", 0.5141, 0.0454, 0.2277], ["Lu", 0.5589, 0.0874, 0.7979], ["O", 0.9121, 0.705, 0.1519], ["Hf", 0.1299, 0.2002, 0.9105], ["Hf", 0.0358, 0.7561, 0.0265], ["O", 0.8476, 0.0071, 0.3698], ["Lu", 0.0656, 0.385, 0.6125], ["O", 0.016, 0.5264, 0.4782], ["Lu", 0.437, 0.1678, 0.0612], ["O", 0.724, 0.7708, 0.2757], ["O", 0.89, 0.3076, 0.5484], ["O", 0.11, 0.749, 0.6296], ["Lu", 0.8133, 0.2101, 0.7073], ["O", 0.8322, 0.3972, 0.0276], ["O", 0.2478, 0.4847, 0.6688], ["Lu", 0.0199, 0.9207, 0.7166], ["O", 0.6047, 0.4979, 0.0785], ["O", 0.0697, 0.3764, 0.9974], ["O", 0.6344, 0.5385, 0.3251], ["O", 0.2551, 0.0531, 0.0246], ["O", 0.1544, 0.6642, 0.1424], ["O", 0.3049, 0.5293, 0.9149], ["O", 0.0225, 0.6141, 0.9263], ["Hf", 0.3226, 0.9158, 0.9073], ["O", 0.8494, 0.2471, 0.3036], ["O", 0.0062, 0.2971, 0.7891], ["Lu", 0.2389, 0.4419, 0.0784], ["O", 0.5274, 0.2513, 0.9004], ["O", 0.6355, 0.1695, 0.6323], ["Lu", 0.243, 0.2775, 0.3509], ["O", 0.3791, 0.1363, 0.4518], ["O", 0.0116, 0.1481, 0.0397], ["Lu", 0.7851, 0.4051, 0.4033], ["O", 0.2401, 0.9017, 0.3028]]}, "run_times": ["r²SCAN and HSE06 on the channel's crystal in our DFT code (8 atoms): 8 s on 16 vCPUs (Intel Xeon).", "melt, quench and vibrations of the glass with PET-MAD, 6 runs (98 atoms): 1,496 to 2,487 s each on 4 vCPUs (AMD EPYC, Intel Xeon).", "r²SCAN relaxation of the glass in our DFT code, 6 runs (98 atoms): 164 to 827 s each on 16 vCPUs (AMD EPYC, Intel Xeon).", "levels of the glass in our DFT code, once with HSE06 and twice with dielectric-dependent PBE0, 6 runs (98 atoms): 479 to 1,295 s each on 16 vCPUs (AMD EPYC, Intel Xeon).", "melt and quench of the insulator on the channel with PET-MAD, 10 runs (270 atoms): 1,225 to 4,466 s each on 16 vCPUs (AMD EPYC, Intel Xeon).", "r²SCAN relaxation of the stack in our DFT code, 10 runs (366 atoms): 213 to 1,420 s each on 16 vCPUs (AMD EPYC, Intel Xeon)."]}